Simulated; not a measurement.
{"formula": "LaNi5", "space_group": "P6/mmm", "property": "relaxed structure and ground state", "method": {"name": "B3LYP", "program": "dft", "in_general": "The crystal is relaxed with density functional theory in a plane-wave PAW code, using B3LYP, a hybrid functional that was fitted to molecules, with a fifth of exact exchange, with spin. DFT starts from a learned potential's guess (PET-MAD or PET-OMat) where that lies near the starting structure, and from the starting structure too where the guess goes far. A few collinear magnetic orders are tried wherever a moment survives, and the relaxation keeps the starting symmetry unless such an order lowers it. All this is at 0 K, for perfectly ordered crystals, without zero-point energy, spin–orbit coupling, a Hubbard U or long-range dispersion forces. Here r²SCAN relaxes each crystal first and searches its magnetic orders. B3LYP then relaxes it again on a coarser k-mesh, and its energy is corrected to the usual mesh by the change that r²SCAN shows between the two. In HSE06, where we tested it, that leaves an error of about 2 meV per atom in an insulator, and up to 20 in a metal. Where both functionals give a crystal no moments and a gap of over 0.15 eV, and r²SCAN shows that the coarser mesh displaces its structure, that is corrected in the same way.", "caveats": ["Elemental Ni's magnetic order and energy are in doubt, since its d orbitals have several states. In our tests in HSE06, a ferromagnet of lower symmetry lay 0.05 eV per atom below the cubic one that was compared.", "In a magnetic alloy or element, B3LYP has several states of the d orbitals, and one of lower symmetry may lie below this one. In our tests in HSE06 one did in four of eight such metals, by 0.04 to 0.21 eV per atom."]}, "notes": ["B3LYP began from r²SCAN's result, and ran on a coarser k-mesh. Its energy is corrected to the usual mesh by the change that r²SCAN shows between the two, which in a metal leaves it uncertain by 5 to 20 meV per atom.", "Elemental Ni's magnetic order and energy are in doubt, since its d orbitals have several states. In our tests in HSE06, a ferromagnet of lower symmetry lay 0.05 eV per atom below the cubic one that was compared."], "values": {"volume_Å3_per_atom": 14.97, "density_g_per_cm3": 7.99, "formation_energy_eV_per_atom": -0.374, "band_gap_eV": 0.0, "magnetic_order": "ferromagnetic", "net_spin_moment_μB_per_formula_unit": 1.6, "largest_atomic_spin_moment_μB": 0.64}, "structure": {"cell": {"a": 4.996, "c": 4.155}, "sites": [["La", "1a", 0, 0, 0], ["Ni", "2c", "1/3", "2/3", 0], ["Ni", "3g", 0.5, 0, 0.5]], "relaxed_in": "B3LYP", "starting_structure": "a measured one from the Crystallography Open Database", "before_relaxation": {"space_group": "P6/mmm", "cell": {"a": 5.013, "c": 3.987}, "sites": [["La", "1a", 0, 0, 0], ["Ni", "2c", "1/3", "2/3", 0], ["Ni", "3g", 0.5, 0, 0.5]]}}, "measured": ["Measured at an unlisted temperature: a = 5.013 Å and c = 3.987 Å (Kisi et al., Journal of Alloys and Compounds, 1992; COD 1000025). The relaxed volume is 3.5% larger."], "notes_on_the_results": {"notes": ["Relaxed LaNi₅: space group P6/mmm, 6 atoms in the primitive cell, 14.97 Å³ per atom, 7.99 g/cm³", "Neighbours: La has 18 Ni (6 at 2.88 and 12 at 3.25 Å). Ni1 has 9 Ni (6 at 2.53 and 3 at 2.88 Å) and 3 La at 2.88 Å. Ni2 has 8 Ni (4 at 2.50 and 4 at 2.53 Å) and 4 La at 3.25 Å [icosahedron].", "Formation energy: −0.374 eV per atom, from double hcp La (space group P6_3/mmc) and ferromagnetic fcc Ni (space group Fm-3m).", "Magnetism: ferromagnetic, with a net moment of 1.60 μB per formula unit (μ₀M = 0.207 T). The moments within atomic spheres, whose radii are about 0.4 of each atom's shortest bond and so grow with it, are La −0.07, Ni1 0.06, Ni2 0.64 μB. This order is the lowest that a search in r²SCAN found from 11 collinear starts. In r²SCAN itself, the best order with opposed spins lies 25 meV per Ni above parallel spins.", "A second start, with a U on the open shells, didn't converge in at least one of the states that were compared. So a lower state may have been missed, which can lie 0.2 eV per atom below this one. In a magnetic alloy or element, B3LYP has several states of the d orbitals, and one of lower symmetry may lie below this one. In our tests in HSE06 one did in four of eight such metals, by 0.04 to 0.21 eV per atom.", "r²SCAN had relaxed the crystal to 13.99 Å³ per atom.", "Band gap (B3LYP): none, so it is a metal."]}, "run_times": {"this_calculation": ["r²SCAN single point, 12 runs: from 4 s (6 atoms, 150 k-points, spin-polarised) to 51 s (12 atoms, 216 k-points, spin-polarised, light settings) on 4 vCPUs, summing to 3.5 min.", "r²SCAN single point (12 atoms, 240 k-points, spin-polarised, light settings): 25 s on 16 vCPUs (Intel Xeon).", "r²SCAN relaxation (6 atoms, 640 k-points, spin-polarised, 4 steps): 18 s on 4 vCPUs (Intel Xeon 6975P-C).", "r²SCAN single point, 5 runs (spin-polarised): from 22 s (6 atoms, 441 k-points, light settings) to 99 s (12 atoms, 126 k-points) on 4 vCPUs (AMD EPYC), summing to 4.0 min.", "r²SCAN single point, 5 runs (12 atoms, spin-polarised): from 14 s (245 k-points, light settings) to 13 min (448 k-points) on 16 vCPUs, summing to 19 min.", "r²SCAN relaxation (12 atoms, 504 k-points, spin-polarised, 5 steps): 7.2 min on 16 vCPUs (Intel Xeon).", "B3LYP single point (6 atoms, 252 k-points, spin-polarised): 8.1 min on 16 vCPUs (Intel Xeon).", "B3LYP single point (12 atoms, 126 k-points, spin-polarised): 42 min on 32 vCPUs (Intel Xeon).", "B3LYP single point, with its SCF unconverged, 2 runs (6 atoms, 252 k-points, spin-polarised): 60 s to 2.3 min each on 16 vCPUs (Intel Xeon).", "B3LYP single point, with its SCF unconverged, 2 runs (12 atoms, 126 k-points, spin-polarised): 2.0 to 2.9 min each on 32 vCPUs (AMD EPYC).", "B3LYP relaxation (6 atoms, 252 k-points, spin-polarised, 6 steps): 12 min on 16 vCPUs (AMD EPYC).", "B3LYP relaxation (12 atoms, 126 k-points, spin-polarised, 10 steps): 61 min on 32 vCPUs (AMD EPYC).", "r²SCAN single point, with its SCF unconverged (12 atoms, 126 k-points, spin-polarised): 3.5 min on 4 vCPUs (AMD EPYC).", "Together these used 71 vCPU-hours."]}}